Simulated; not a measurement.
{"formula": "ScV2O6", "space_group": "Cm", "property": "infrared spectrum", "method": {"name": "r²SCAN+U (U = 1 eV on V), from the harmonic vibrations at Γ and the Born charges, with those charges from Berry phases, and with the electronic permittivity in HSE06", "program": "dft", "known_error": "In our tests of r²SCAN on 200 measured infrared and Raman lines of 41 crystals, half of the frequencies were within 1.6% and nine in ten within 7%, soft ones worst, but no intensity was compared with a measurement; none of those tests was on a magnet."}, "notes": ["In our tests HSE06's electronic permittivity was 5% below the measured one in MnO, and 7 to 25% below PBEsol+U's in four oxides.", "By symmetry, the optical modes are 16A′ + 8A″, seen in both Raman and infrared spectra.", "The lines are at their harmonic, transverse frequencies. Stability away from Γ wasn't calculated. Intensities are areas, averaged over directions and for a mole of the formula as it's written. A relative one has the largest as 100. Brackets give the direction of the field that is absorbed. Only the main shares of the kinetic energy are given. A line with no motion named may still stretch bonds.", "The remaining notes are on the crystal's structure and ground state.", "r²SCAN+U can choose the wrong magnetic order, or give one to a crystal that really has none.", "A U can give moments to a compound with one d electron that really has none, as it does the metal SrVO₃, and VO₂, whose ions really pair."], "caution": "Some of these results are doubtful; see the notes after them.", "structure": {"cell": {"a": 10.081, "b": 3.49, "c": 6.942, "beta": 100.02}, "sites": [["Sc", "2a", 0, 0, 0], ["V", "2a", 0.2388, 0, 0.6653], ["V", "2a", 0.7427, 0, 0.3027], ["O", "2a", 0.0961, 0, 0.7479], ["O", "2a", 0.196, 0, 0.3746], ["O", "2a", 0.3691, 0, 0.8595], ["O", "2a", 0.6008, 0, 0.0916], ["O", "2a", 0.7717, 0, 0.5945], ["O", "2a", 0.8867, 0, 0.2185]], "relaxed_in": "r²SCAN+U (U = 1 eV on V)", "starting_structure": "a calculated one from the Alexandria database"}, "values": {"infrared_active_lines": 24, "strongest_line_cm-1": 582, "its_intensity_km_per_mol": 2621, "total_intensity_km_per_mol": 11459, "highest_polar_longitudinal_frequency_cm-1": 1065, "lines": [{"frequency_cm-1": 118, "symmetry": "A′ (⊥ b)", "relative_intensity": 1, "raman_active": true, "kinetic_energy": "O 70%, V 27%"}, {"frequency_cm-1": 129, "symmetry": "A″ (∥ b)", "relative_intensity": 5, "raman_active": true, "kinetic_energy": "Sc 67%, V 19%"}, {"frequency_cm-1": 167, "symmetry": "A″ (∥ b)", "relative_intensity": 12, "raman_active": true, "kinetic_energy": "O 51%, V 45%"}, {"frequency_cm-1": 184, "symmetry": "A′ (⊥ b)", "relative_intensity": 6, "raman_active": true, "kinetic_energy": "O 69%, Sc 28%"}, {"frequency_cm-1": 216, "symmetry": "A′ (⊥ b)", "relative_intensity": 6, "raman_active": true, "kinetic_energy": "O 78%"}, {"frequency_cm-1": 223, "symmetry": "A′ (⊥ b)", "relative_intensity": 17, "raman_active": true, "kinetic_energy": "O 50%, Sc 44%"}, {"frequency_cm-1": 232, "symmetry": "A″ (∥ b)", "relative_intensity": 7, "raman_active": true, "kinetic_energy": "O 83%, V 16%"}, {"frequency_cm-1": 261, "symmetry": "A″ (∥ b)", "relative_intensity": 20, "raman_active": true, "kinetic_energy": "O 79%, V 20%"}, {"frequency_cm-1": 270, "symmetry": "A′ (⊥ b)", "relative_intensity": 6, "raman_active": true, "kinetic_energy": "O 62%, V 19%, Sc 19%"}, {"frequency_cm-1": 275, "symmetry": "A″ (∥ b)", "relative_intensity": 4, "raman_active": true, "kinetic_energy": "O 72%, V 27%"}, {"frequency_cm-1": 280, "symmetry": "A′ (⊥ b)", "relative_intensity": 5, "raman_active": true, "kinetic_energy": "O 55%, V 34%"}, {"frequency_cm-1": 352, "symmetry": "A′ (⊥ b)", "relative_intensity": 15, "raman_active": true, "kinetic_energy": "O 73%"}, {"frequency_cm-1": 364, "symmetry": "A′ (⊥ b)", "relative_intensity": 17, "raman_active": true, "kinetic_energy": "O 59%, Sc 22%, V 19%"}, {"frequency_cm-1": 423, "symmetry": "A′ (⊥ b)", "relative_intensity": 2, "raman_active": true, "kinetic_energy": "O 77%, V 19%"}, {"frequency_cm-1": 435, "symmetry": "A′ (⊥ b)", "relative_intensity": 0, "raman_active": true, "kinetic_energy": "O 53%, V 46%"}, {"frequency_cm-1": 439, "symmetry": "A″ (∥ b)", "relative_intensity": 21, "raman_active": true, "kinetic_energy": "O 88%"}, {"frequency_cm-1": 544, "symmetry": "A′ (⊥ b)", "relative_intensity": 0, "raman_active": true, "kinetic_energy": "O 99%"}, {"frequency_cm-1": 564, "symmetry": "A′ (⊥ b)", "relative_intensity": 47, "raman_active": true, "kinetic_energy": "O 59%, V 38%"}, {"frequency_cm-1": 582, "symmetry": "A″ (∥ b)", "relative_intensity": 100, "raman_active": true, "kinetic_energy": "O 80%, V 20%", "motion": "stretches V–O"}, {"frequency_cm-1": 642, "symmetry": "A′ (⊥ b)", "relative_intensity": 27, "raman_active": true, "kinetic_energy": "O 86%", "motion": "stretches V–O"}, {"frequency_cm-1": 743, "symmetry": "A″ (∥ b)", "relative_intensity": 0, "raman_active": true, "kinetic_energy": "O 93%", "motion": "stretches V–O"}, {"frequency_cm-1": 794, "symmetry": "A′ (⊥ b)", "relative_intensity": 20, "raman_active": true, "kinetic_energy": "O 77%, V 23%", "motion": "stretches V–O"}, {"frequency_cm-1": 902, "symmetry": "A′ (⊥ b)", "relative_intensity": 98, "raman_active": true, "kinetic_energy": "O 74%, V 26%", "motion": "stretches V–O"}, {"frequency_cm-1": 976, "symmetry": "A′ (⊥ b)", "relative_intensity": 0, "raman_active": true, "kinetic_energy": "O 81%, V 19%", "motion": "stretches V–O"}]}, "ground_state": {"method": "r²SCAN+U", "program": "dft", "energy_above_hull_meV_per_atom": 54, "magnetic_order": "ferromagnetic", "kind_of_order_is_decided_in_this_method": false}, "notes_on_the_results": {"notes": ["The second strongest line, at 902 cm⁻¹, is 98% as strong as the strongest, so a small error could make them change places.", "The Born charges, as means over directions and each element's atoms, are 4.76 for Sc, 4.19 for V and −2.19 for O.", "The remaining notes are on the crystal's structure and ground state.", "The magnetic order is undecided, since the lowest states are too close to rank with confidence."]}, "run_times": {"this_property": ["r²SCAN+U finite-difference Γ-point phonons with their ground state (9 atoms, 384 k-points, spin-polarised): 14 min on 16 vCPUs (AMD EPYC).", "r²SCAN+U single point with Berry-phase polarisation, 37 runs (9 atoms, 726 k-points, spin-polarised): 44 s to 1.9 min each on 16 vCPUs (AMD EPYC), summing to 49 min.", "HSE06 single point (9 atoms, 80 k-points, spin-polarised): 31 min on 16 vCPUs (Intel Xeon).", "HSE06 DFPT permittivity and Born charges with their ground state (9 atoms, 80 k-points, spin-polarised): 3.9 h on 32 vCPUs (AMD EPYC).", "Together these used 150 vCPU-hours."]}}